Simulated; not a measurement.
{"formula": "Rb2Sr2TeO6", "space_group": "C2/m", "property": "orbital make-up of the electronic states", "method": {"name": "r²SCAN, with Löwdin's projections of the states", "program": "our DFT code", "known_error": "In our tests on 61 crystals, our DFT code and VASP agreed within 0.05 eV on a centre and 1 point on a share nine times in ten, but another choice of orbitals often changes a share by 10 to 60% of itself, and typically moves a centre by 0.1 eV, or by 0.3 for an early metal's d and 0.7 for a metal's p."}, "notes": ["Our DFT code projects the states on free atoms' orbitals, made orthogonal by Löwdin's method, and our own script averages over energy, so counts and shares are approximate.", "A shell's centre is the mean energy of the middle 80% of its filled states, over all its element's atoms, and its marks are the means around their 10% and 90% points. Its count includes its share of the bonds, so a formally empty shell has one too.", "What a shell has below the lowest energy that is counted, as in the 2s bands of N, O and F, is left out, so its count can be short.", "Energies are from the valence-band top, and states are counted down to −12 eV, or −17 for Rb 4p and Te 5s. A shell may have gaps between its marks, so its centre is a mean and needn't be a level. Weight in a distant band can pull a mark far out, and the centre too.", "The shares of the highest filled and the lowest empty state are means over any states that are degenerate with them. Those within 0.3 eV can differ, since a flatter band nearby can outweigh that state.", "The empty d shell of Sr is projected on for the shares, and not for the counts.", "The d shell of Sr is wide enough to take in part of the neighbours' states, so its weight in the filled states can be too high.", "These states are calculated without spin–orbit coupling, which would split Rb 4p and Te 5p.", "The remaining notes are on the crystal's structure and ground state.", "The gap in r²SCAN is typically 20 to 30% too narrow, by our tests."], "caution": "Some of these results are doubtful; see the notes after them.", "structure": {"cell": {"a": 6.201, "b": 10.369, "c": 6.824, "beta": 106.58}, "sites": [["Rb", "4g", 0, 0.1692, 0], ["Sr", "4h", 0, 0.3373, 0.5], ["Te", "2c", 0, 0, 0.5], ["O", "4i", 0.2041, 0, 0.3275], ["O", "8j", 0.1854, 0.1363, 0.666]], "relaxed_in": "r²SCAN", "starting_structure": "a calculated one from the Alexandria database"}, "values": {"filled_shells": {"Rb 4p": {"electrons_per_atom": 6.0, "centre_eV": -10.04, "lower_mark_eV": -10.5, "upper_mark_eV": -9.7}, "Te 5s": {"electrons_per_atom": 0.7, "centre_eV": -8.44, "lower_mark_eV": -10.3, "upper_mark_eV": -8.4}, "Te 5p": {"electrons_per_atom": 1.3, "centre_eV": -4.42, "lower_mark_eV": -4.5, "upper_mark_eV": -4.3}, "O 2p": {"electrons_per_atom": 5.2, "centre_eV": -1.5, "lower_mark_eV": -4.3, "upper_mark_eV": -0.3}}, "shares_within_0.3_eV_of_the_valence_band_top_percent": {"O 2p": 96, "Sr 4d": 2, "the rest": 2}, "shares_within_0.3_eV_of_the_conduction_band_bottom_percent": {"O 2p": 17, "Sr 4d": 11, "Te 5s": 10, "the rest": 61}, "shares_of_the_highest_filled_state_percent": {"O 2p": 98, "the rest": 2}, "shares_of_the_lowest_empty_state_percent": {"O 2p": 14, "Sr 4d": 11, "Te 5s": 9, "the rest": 66}}, "ground_state": {"method": "r²SCAN", "program": "our DFT code", "energy_above_hull_meV_per_atom": 43, "magnetic_order": "none"}, "notes_on_the_results": {"notes": ["The highest energy at which Rb 4p holds most of the states is −9.61 eV, and the next band begins 1.00 eV above that.", "The rest of the states lies in shells that aren't named, such as most elements' outer s, or in no orbital, as between the atoms. At the conduction-band bottom it is so large that the named shells are a poor description. Most metals' empty p shells aren't projected on, so their neighbours' counts and shares take in part of that weight."]}, "run_times": {"this_property": ["Our DFT code, r²SCAN single point with density of states, 2 runs (11 atoms, 100 k-points, 1,089-point k-mesh for the density of states): 26 to 32 s each on 16 vCPUs (Intel Xeon).", "Of these, the runs added for the analysis of the shells (methods run: r²SCAN) used 8.5 vCPU-minutes.", "Of these, the runs added for the analysis of the band edges (methods run: r²SCAN) used 6.9 vCPU-minutes.", "A calculation may also rest on runs that weren't added for it."]}}